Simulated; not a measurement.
{"material": "amorphous Lu₂Zn₂O₅ on Si", "family": "amorphous insulators on silicon, germanium and other cubic channels", "design": {"channel": "Si", "host": "Lu", "guest": "Zn", "share": 0.5, "nitrogen": 0}, "what": "one periodic stack of amorphous Lu₂Zn₂O₅ and Si(001), with two interfaces", "formula": "Lu28Zn28O86Si88", "method": "A stack is periodic, with two abrupt interfaces on Si(001), and has no native oxide, interlayer, hydrogen or fixed charge. The insulator has just enough extra anions to take the electrons of the faces' cut bonds. The insulator was melted and quenched between the faces by the learned potential PET-MAD, with every mass set to 25 u, under restraints that keep the channel whole, its back bonds free of anions, the anions apart and the film unpolarised. Then r²SCAN relaxed it for up to about eight steps at one k-point, with the channel's inner planes held, and lined up the two sides by the potentials at their atoms. The insulator's edges are medians over 6 cells of the glass alone, which PET-MAD quenched and r²SCAN relaxed. They are from PBE0 with 1/ε∞ of exact exchange, in one snapshot of PET-MAD's zero-point and 300 K vibrations. The channel's edges are HSE06's at r²SCAN's lattice, with the valence edge raised as spin–orbit coupling raises r²SCAN's. The code is our DFT code, but for the channel's lattice and spin–orbit shift and the glass's ε∞, which are VASP's.", "check_against_measurements": {"summary": "This method failed its check, against internal photoemission from one group on 12 channels and photoemission from seven groups on silicon. Between channels, a change in the insulator's conduction edge over the channel's valence edge was 0.68 eV off (root mean square), where 0.5 was allowed and predicting no change gives 0.70. A change of insulator was 0.69 eV off for electrons, against 0.64, and 0.87 for holes, against 0.92. Without silica, both were about twice as far off as predicting no change. Against internal photoemission, the conduction edges of insulators other than silica lay 0.5 eV too low on silicon, on average, and 0.5 eV too high on germanium. Barriers for holes were 0.7 eV too high on average, and Al₂O₃'s and HfO₂'s on silicon 0.9 to 2.3 eV too high. Nine of the alloy channels weren't compared, SiGe among them. The channel's gap, which the barrier for electrons subtracts, is unchecked, as are the density, the permittivity and the bonds.", "properties": {}}, "caveats": ["The potential feels no long-range field, and it sets where the ions near the interface end up, and so the interface's dipole. Melting eight pairs again in r²SCAN moved their mean barriers by up to 0.7 eV, and the standard errors leave that out.", "A stack has a gap if r²SCAN gives it over 0.3 eV at its one k-point. The others are averaged in, and the mean is unsound if they are the majority.", "By our own rule, a cell is partly crystallised if its cations' strongest Bragg peak is over half a perfect crystal's. Glassy ones have 0.15 to 0.4 of it, and some lie between.", "The hybrid's gaps of these glasses can miss those of real films by about 2 eV either way. Silica's is 9.9 eV against a measured 8.9 (Afanas'ev and Stesmans, 2000)."], "against_photoemission": "This very pair wasn't compared. In the check's LaLuO₃ on Si, the insulator's conduction edge over the channel's valence edge is 0.12 eV below one group's measured value, and the barrier for holes is 0.21 eV above what follows from that group's gap of the insulator. In the check's Lu₂O₃ on Si, the insulator's conduction edge over the channel's valence edge is 0.32 eV below one group's measured value, and the barrier for holes is 0.57 eV above what follows from that group's gap of the insulator. This design may miss by another amount.", "this_stack": {"electron_barrier_ev": 1.2, "hole_barrier_ev": 2.085, "r2scan_gap_at_one_k_point_ev": 0.271}, "mean_of_all_stacks": {"electron_barrier_ev": 0.753, "hole_barrier_ev": 2.529, "percent_with_a_gap": 60.0}, "partly_crystallised": false, "strongest_bragg_peak_of_the_cations": 0.217, "mean_atom_of_the_channel_faces": {"bonds_to_insulator_anions": 2.0, "bonds_to_insulator_cations": 0.0, "bonds_along_the_face": 0.0, "share_with_under_four_bonds": 0.0}, "largest_force_left_ev_angstrom": 0.309, "quench_ps": 15.3, "structure_from_learned_potential": {"lattice_angstrom": [[10.88, 0.0, 0.0], [0.0, 10.88, 0.0], [0.0, 0.0, 31.232]], "sites_fractional": [["Si", 0.0118, 0.03, 0.4374], ["Si", 0.2215, 0.238, 0.4375], ["Si", 0.9655, 0.4842, 0.4305], ["Si", 0.2711, 0.7606, 0.4384], ["Si", 0.479, 0.9729, 0.4372], ["Si", 0.7697, 0.2628, 0.4356], ["Si", 0.5143, 0.5302, 0.4336], ["Si", 0.7329, 0.7241, 0.4267], ["Si", 0.1208, 0.3782, 0.3921], ["Si", 0.3721, 0.1263, 0.3964], ["Si", 0.118, 0.8713, 0.398], ["Si", 0.3713, 0.6276, 0.3894], ["Si", 0.6184, 0.371, 0.3955], ["Si", 0.8744, 0.1269, 0.3899], ["Si", 0.6233, 0.8778, 0.3907], ["Si", 0.8673, 0.6172, 0.3837], ["Si", 0.0007, 0.2516, 0.3475], ["Si", 0.2467, 0.9976, 0.3516], ["Si", 0.0011, 0.751, 0.349], ["Si", 0.2475, 0.499, 0.3484], ["Si", 0.4966, 0.247, 0.3506], ["Si", 0.7495, 0.0007, 0.3481], ["Si", 0.4993, 0.7518, 0.3472], ["Si", 0.7393, 0.4886, 0.3464], ["Si", 0.125, 0.125, 0.3048], ["Si", 0.375, 0.375, 0.3048], ["Si", 0.125, 0.625, 0.3048], ["Si", 0.375, 0.875, 0.3048], ["Si", 0.625, 0.125, 0.3048], ["Si", 0.875, 0.375, 0.3048], ["Si", 0.625, 0.625, 0.3048], ["Si", 0.875, 0.875, 0.3048], ["Si", 0.0, 0.0, 0.2613], ["Si", 0.25, 0.25, 0.2613], ["Si", 0.0, 0.5, 0.2613], ["Si", 0.25, 0.75, 0.2613], ["Si", 0.5, 0.0, 0.2613], ["Si", 0.75, 0.25, 0.2613], ["Si", 0.5, 0.5, 0.2613], ["Si", 0.75, 0.75, 0.2613], ["Si", 0.125, 0.375, 0.2177], ["Si", 0.375, 0.125, 0.2177], ["Si", 0.125, 0.875, 0.2177], ["Si", 0.375, 0.625, 0.2177], ["Si", 0.625, 0.375, 0.2177], ["Si", 0.875, 0.125, 0.2177], ["Si", 0.625, 0.875, 0.2177], ["Si", 0.875, 0.625, 0.2177], ["Si", 0.0, 0.25, 0.1742], ["Si", 0.25, 0.0, 0.1742], ["Si", 0.0, 0.75, 0.1742], ["Si", 0.25, 0.5, 0.1742], ["Si", 0.5, 0.25, 0.1742], ["Si", 0.75, 0.0, 0.1742], ["Si", 0.5, 0.75, 0.1742], ["Si", 0.75, 0.5, 0.1742], ["Si", 0.125, 0.125, 0.1306], ["Si", 0.375, 0.375, 0.1306], ["Si", 0.125, 0.625, 0.1306], ["Si", 0.375, 0.875, 0.1306], ["Si", 0.625, 0.125, 0.1306], ["Si", 0.875, 0.375, 0.1306], ["Si", 0.625, 0.625, 0.1306], ["Si", 0.875, 0.875, 0.1306], ["Si", 0.9994, 0.0004, 0.0863], ["Si", 0.2502, 0.2552, 0.086], ["Si", 0.9971, 0.5021, 0.0849], ["Si", 0.2525, 0.7535, 0.0846], ["Si", 0.4976, 0.9989, 0.0871], ["Si", 0.749, 0.2532, 0.0862], ["Si", 0.4936, 0.5055, 0.0855], ["Si", 0.7502, 0.7527, 0.085], ["Si", 0.1268, 0.3807, 0.0406], ["Si", 0.3802, 0.1298, 0.0435], ["Si", 0.1302, 0.8848, 0.0411], ["Si", 0.3768, 0.6324, 0.0374], ["Si", 0.6204, 0.3806, 0.0433], ["Si", 0.8785, 0.1302, 0.0428], ["Si", 0.6237, 0.8821, 0.0416], ["Si", 0.8722, 0.627, 0.0388], ["Si", 0.0143, 0.2423, 0.9976], ["Si", 0.2316, 0.0439, 0.9984], ["Si", 0.0227, 0.7385, 0.9991], ["Si", 0.2277, 0.5255, 0.9947], ["Si", 0.5205, 0.2353, 0.9991], ["Si", 0.7334, 0.0277, 0.9995], ["Si", 0.527, 0.7408, 0.9939], ["Si", 0.7214, 0.5176, 0.9967], ["Zn", 0.9147, 0.871, 0.799], ["Zn", 0.3847, 0.1289, 0.9117], ["O", 0.8321, 0.8823, 0.7455], ["O", 0.0427, 0.2418, 0.8571], ["Lu", 0.4008, 0.4134, 0.6259], ["Zn", 0.8854, 0.2961, 0.7581], ["O", 0.0822, 0.6363, 0.7432], ["O", 0.8765, 0.8346, 0.6397], ["O", 0.7684, 0.6647, 0.6936], ["Lu", 0.7105, 0.0461, 0.7558], ["O", 0.0381, 0.0136, 0.8034], ["Zn", 0.6857, 0.7596, 0.8368], ["O", 0.3731, 0.9879, 0.6767], ["O", 0.1741, 0.8587, 0.6251], ["O", 0.0996, 0.1146, 0.6686], ["O", 0.9672, 0.0595, 0.5877], ["Zn", 0.6578, 0.5453, 0.902], ["Lu", 0.548, 0.9167, 0.5526], ["Zn", 0.6877, 0.755, 0.7373], ["O", 0.341, 0.4238, 0.5547], ["O", 0.0387, 0.8039, 0.5516], ["O", 0.3272, 0.7129, 0.6928], ["O", 0.7845, 0.1629, 0.8052], ["Lu", 0.6298, 0.2212, 0.8448], ["Lu", 0.0424, 0.4318, 0.6758], ["O", 0.8186, 0.7611, 0.4661], ["Lu", 0.1182, 0.6727, 0.6041], ["Zn", 0.3984, 0.4076, 0.9199], ["O", 0.3746, 0.8676, 0.4462], ["O", 0.9844, 0.2976, 0.527], ["O", 0.6484, 0.155, 0.9835], ["O", 0.2587, 0.1496, 0.761], ["O", 0.2325, 0.3959, 0.7975], ["Zn", 0.7144, 0.8969, 0.6444], ["Zn", 0.0735, 0.6742, 0.5095], ["Zn", 0.8311, 0.6573, 0.6376], ["Zn", 0.1504, 0.9015, 0.931], ["O", 0.096, 0.8985, 0.7181], ["O", 0.7087, 0.4931, 0.5077], ["Zn", 0.6556, 0.6102, 0.5516], ["Zn", 0.1965, 0.967, 0.6735], ["Zn", 0.5643, 0.1738, 0.5062], ["Lu", 0.9123, 0.3814, 0.8762], ["Zn", 0.3723, 0.1244, 0.5709], ["Zn", 0.6152, 0.3711, 0.5387], ["O", 0.7549, 0.9508, 0.5483], ["O", 0.3697, 0.409, 0.7038], ["O", 0.7329, 0.7086, 0.8956], ["O", 0.7393, 0.3832, 0.7345], ["Lu", 0.9286, 0.7571, 0.8885], ["O", 0.9463, 0.2944, 0.9557], ["O", 0.5596, 0.4805, 0.5885], ["Lu", 0.5336, 0.1151, 0.6479], ["Zn", 0.1779, 0.6009, 0.8986], ["O", 0.292, 0.0411, 0.8567], ["O", 0.305, 0.8621, 0.7806], ["O", 0.5483, 0.0705, 0.8912], ["Zn", 0.8226, 0.8982, 0.4976], ["Zn", 0.2009, 0.2132, 0.6348], ["O", 0.6236, 0.6272, 0.9835], ["O", 0.9912, 0.5523, 0.4753], ["O", 0.259, 0.4944, 0.9445], ["Zn", 0.3824, 0.5763, 0.723], ["O", 0.5023, 0.8021, 0.9468], ["O", 0.0366, 0.9393, 0.8858], ["O", 0.3742, 0.2203, 0.6263], ["O", 0.2523, 0.2994, 0.4831], ["O", 0.5581, 0.8787, 0.6214], ["Lu", 0.9532, 0.7567, 0.7079], ["Lu", 0.6447, 0.9029, 0.9086], ["O", 0.5507, 0.36, 0.7966], ["O", 0.8991, 0.3353, 0.6476], ["O", 0.1255, 0.1247, 0.4448], ["O", 0.7409, 0.4475, 0.9506], ["Lu", 0.3968, 0.4754, 0.8266], ["O", 0.7254, 0.0713, 0.6477], ["O", 0.7901, 0.2069, 0.8903], ["Lu", 0.9203, 0.0844, 0.8575], ["O", 0.7334, 0.6704, 0.7898], ["O", 0.2504, 0.6044, 0.8401], ["O", 0.478, 0.5489, 0.8902], ["O", 0.0202, 0.7507, 0.8245], ["O", 0.368, 0.2958, 0.8705], ["Zn", 0.8962, 0.8932, 0.5824], ["O", 0.546, 0.1153, 0.5679], ["Lu", 0.9031, 0.1413, 0.6542], ["O", 0.6169, 0.6375, 0.4392], ["O", 0.1739, 0.3905, 0.6267], ["Zn", 0.4606, 0.7685, 0.7886], ["Lu", 0.7238, 0.4053, 0.6255], ["Zn", 0.2111, 0.7641, 0.7384], ["Lu", 0.8862, 0.4651, 0.5323], ["Lu", 0.1495, 0.9685, 0.57], ["O", 0.5643, 0.8757, 0.7487], ["O", 0.9971, 0.7972, 0.9525], ["O", 0.3128, 0.6505, 0.5987], ["O", 0.5588, 0.1345, 0.717], ["O", 0.539, 0.0819, 0.7991], ["O", 0.1212, 0.1407, 0.9856], ["O", 0.7169, 0.424, 0.8602], ["O", 0.5139, 0.8164, 0.8507], ["Zn", 0.2427, 0.3257, 0.741], ["Lu", 0.1581, 0.351, 0.5526], ["O", 0.7368, 0.1941, 0.4804], ["O", 0.2397, 0.7007, 0.4855], ["O", 0.5356, 0.009, 0.4834], ["O", 0.4507, 0.2687, 0.9547], ["O", 0.8789, 0.135, 0.7236], ["Zn", 0.7696, 0.263, 0.9473], ["Lu", 0.7243, 0.4806, 0.7944], ["O", 0.2007, 0.1603, 0.5684], ["O", 0.4422, 0.5047, 0.4776], ["O", 0.9513, 0.014, 0.4847], ["O", 0.121, 0.6289, 0.9882], ["Lu", 0.1775, 0.8807, 0.838], ["Lu", 0.3768, 0.6138, 0.5349], ["Lu", 0.0815, 0.5572, 0.8071], ["O", 0.2405, 0.7762, 0.8988], ["O", 0.534, 0.7251, 0.5373], ["Lu", 0.4124, 0.0165, 0.7467], ["O", 0.3489, 0.9351, 0.5679], ["O", 0.5738, 0.3227, 0.6564], ["O", 0.7978, 0.906, 0.8514], ["O", 0.7683, 0.9635, 0.955], ["Lu", 0.0679, 0.0922, 0.7414], ["O", 0.2859, 0.0087, 0.9512], ["O", 0.8726, 0.3708, 0.4438], ["Lu", 0.5565, 0.3264, 0.727], ["Zn", 0.415, 0.3396, 0.5039], ["Zn", 0.4583, 0.9901, 0.8429], ["O", 0.0068, 0.5611, 0.8823], ["Lu", 0.2213, 0.2165, 0.8318], ["O", 0.8029, 0.5703, 0.5875], ["Lu", 0.861, 0.1556, 0.539], ["Zn", 0.4111, 0.7194, 0.8959], ["O", 0.9175, 0.4295, 0.8052], ["O", 0.0766, 0.541, 0.5543], ["Lu", 0.3752, 0.8144, 0.6358], ["O", 0.7627, 0.3048, 0.5691], ["O", 0.0635, 0.3114, 0.729], ["O", 0.008, 0.6178, 0.656], ["O", 0.4652, 0.5969, 0.7756]]}, "structure_after_r2scan": {"lattice_angstrom": [[10.88, 0.0, 0.0], [0.0, 10.88, 0.0], [0.0, 0.0, 31.232]], "sites_fractional": [["Si", 0.0189, 0.0251, 0.4407], ["Si", 0.2252, 0.2376, 0.4388], ["Si", 0.9667, 0.4801, 0.4315], ["Si", 0.2786, 0.7557, 0.4393], ["Si", 0.4824, 0.9701, 0.4392], ["Si", 0.7725, 0.259, 0.437], ["Si", 0.5193, 0.5263, 0.4359], ["Si", 0.7352, 0.7253, 0.4345], ["Si", 0.1235, 0.3769, 0.3921], ["Si", 0.3759, 0.1248, 0.3968], ["Si", 0.1227, 0.868, 0.3986], ["Si", 0.3769, 0.6236, 0.3898], ["Si", 0.6222, 0.3695, 0.3959], ["Si", 0.8779, 0.1212, 0.3918], ["Si", 0.6271, 0.8749, 0.3923], ["Si", 0.868, 0.6216, 0.387], ["Si", 0.0001, 0.2496, 0.3489], ["Si", 0.2484, 0.9973, 0.3524], ["Si", 0.0013, 0.751, 0.3498], ["Si", 0.2488, 0.4995, 0.3486], ["Si", 0.4981, 0.2475, 0.3508], ["Si", 0.7502, 0.9997, 0.349], ["Si", 0.5014, 0.752, 0.3484], ["Si", 0.7421, 0.4922, 0.3483], ["Si", 0.125, 0.125, 0.3048], ["Si", 0.375, 0.375, 0.3048], ["Si", 0.125, 0.625, 0.3048], ["Si", 0.375, 0.875, 0.3048], ["Si", 0.625, 0.125, 0.3048], ["Si", 0.875, 0.375, 0.3048], ["Si", 0.625, 0.625, 0.3048], ["Si", 0.875, 0.875, 0.3048], ["Si", 0.0, 0.0, 0.2613], ["Si", 0.25, 0.25, 0.2613], ["Si", 0.0, 0.5, 0.2613], ["Si", 0.25, 0.75, 0.2613], ["Si", 0.5, 0.0, 0.2613], ["Si", 0.75, 0.25, 0.2613], ["Si", 0.5, 0.5, 0.2613], ["Si", 0.75, 0.75, 0.2613], ["Si", 0.125, 0.375, 0.2177], ["Si", 0.375, 0.125, 0.2177], ["Si", 0.125, 0.875, 0.2177], ["Si", 0.375, 0.625, 0.2177], ["Si", 0.625, 0.375, 0.2177], ["Si", 0.875, 0.125, 0.2177], ["Si", 0.625, 0.875, 0.2177], ["Si", 0.875, 0.625, 0.2177], ["Si", 0.0, 0.25, 0.1742], ["Si", 0.25, 0.0, 0.1742], ["Si", 0.0, 0.75, 0.1742], ["Si", 0.25, 0.5, 0.1742], ["Si", 0.5, 0.25, 0.1742], ["Si", 0.75, 0.0, 0.1742], ["Si", 0.5, 0.75, 0.1742], ["Si", 0.75, 0.5, 0.1742], ["Si", 0.125, 0.125, 0.1306], ["Si", 0.375, 0.375, 0.1306], ["Si", 0.125, 0.625, 0.1306], ["Si", 0.375, 0.875, 0.1306], ["Si", 0.625, 0.125, 0.1306], ["Si", 0.875, 0.375, 0.1306], ["Si", 0.625, 0.625, 0.1306], ["Si", 0.875, 0.875, 0.1306], ["Si", 0.0007, 0.9992, 0.0871], ["Si", 0.2516, 0.2528, 0.087], ["Si", 0.9994, 0.4999, 0.0859], ["Si", 0.2532, 0.7519, 0.0855], ["Si", 0.4989, 0.997, 0.0882], ["Si", 0.7508, 0.2502, 0.0873], ["Si", 0.4949, 0.5042, 0.0868], ["Si", 0.7518, 0.7499, 0.0858], ["Si", 0.129, 0.3772, 0.0423], ["Si", 0.38, 0.1258, 0.0453], ["Si", 0.1297, 0.8813, 0.0424], ["Si", 0.379, 0.6307, 0.0392], ["Si", 0.6196, 0.3754, 0.0459], ["Si", 0.88, 0.128, 0.0439], ["Si", 0.6241, 0.8786, 0.0436], ["Si", 0.8736, 0.6224, 0.0403], ["Si", 0.0175, 0.2399, 0.9994], ["Si", 0.2325, 0.0384, 0.0006], ["Si", 0.025, 0.7318, 0.0015], ["Si", 0.2327, 0.5207, 0.9979], ["Si", 0.5222, 0.2294, 0.0017], ["Si", 0.7344, 0.0223, 0.0025], ["Si", 0.5296, 0.7364, 0.9964], ["Si", 0.7214, 0.5106, 0.0004], ["Zn", 0.9274, 0.8532, 0.8013], ["Zn", 0.3911, 0.1161, 0.9126], ["O", 0.8439, 0.8655, 0.7483], ["O", 0.0548, 0.2239, 0.8601], ["Lu", 0.4135, 0.385, 0.6273], ["Zn", 0.9049, 0.2956, 0.7551], ["O", 0.0916, 0.6315, 0.7451], ["O", 0.91, 0.812, 0.6382], ["O", 0.7571, 0.6911, 0.6883], ["Lu", 0.7223, 0.0307, 0.7586], ["O", 0.0502, 0.9966, 0.8055], ["Zn", 0.6942, 0.7444, 0.8393], ["O", 0.3838, 0.9711, 0.6785], ["O", 0.1775, 0.8591, 0.6238], ["O", 0.1079, 0.108, 0.672], ["O", 0.9755, 0.0619, 0.5907], ["Zn", 0.6657, 0.5299, 0.9031], ["Lu", 0.5679, 0.906, 0.5523], ["Zn", 0.6966, 0.7404, 0.7433], ["O", 0.3506, 0.413, 0.5569], ["O", 0.0475, 0.796, 0.5448], ["O", 0.3361, 0.7005, 0.6909], ["O", 0.7916, 0.1386, 0.8101], ["Lu", 0.64, 0.2036, 0.8472], ["Lu", 0.0617, 0.4173, 0.6738], ["O", 0.8052, 0.7649, 0.4761], ["Lu", 0.1065, 0.6792, 0.6036], ["Zn", 0.4019, 0.3966, 0.9213], ["O", 0.3766, 0.8663, 0.4476], ["O", 0.9937, 0.2879, 0.5268], ["O", 0.6498, 0.1488, 0.9875], ["O", 0.2683, 0.136, 0.7633], ["O", 0.2423, 0.3806, 0.7991], ["Zn", 0.7123, 0.8446, 0.6581], ["Zn", 0.0922, 0.6542, 0.5094], ["Zn", 0.8459, 0.6444, 0.6366], ["Zn", 0.1595, 0.8894, 0.9325], ["O", 0.1064, 0.8894, 0.7188], ["O", 0.7144, 0.4865, 0.509], ["Zn", 0.663, 0.5999, 0.5538], ["Zn", 0.2063, 0.9595, 0.6732], ["Zn", 0.5706, 0.1649, 0.5095], ["Lu", 0.9274, 0.3652, 0.878], ["Zn", 0.3842, 0.1086, 0.5707], ["Zn", 0.6217, 0.3628, 0.5391], ["O", 0.7687, 0.9443, 0.5479], ["O", 0.3865, 0.393, 0.705], ["O", 0.7404, 0.6936, 0.8987], ["O", 0.7497, 0.3737, 0.7361], ["Lu", 0.9371, 0.7396, 0.8905], ["O", 0.9521, 0.2939, 0.9573], ["O", 0.5685, 0.4677, 0.5915], ["Lu", 0.5504, 0.0855, 0.6477], ["Zn", 0.1861, 0.5884, 0.9], ["O", 0.3006, 0.0257, 0.8595], ["O", 0.3137, 0.8496, 0.7819], ["O", 0.5561, 0.0565, 0.8933], ["Zn", 0.8944, 0.8551, 0.516], ["Zn", 0.2116, 0.1901, 0.6331], ["O", 0.6259, 0.6221, 0.9888], ["O", 0.9947, 0.5459, 0.4762], ["O", 0.2673, 0.4873, 0.9483], ["Zn", 0.392, 0.5647, 0.7214], ["O", 0.5085, 0.7932, 0.9487], ["O", 0.0449, 0.9225, 0.8874], ["O", 0.3877, 0.1931, 0.6283], ["O", 0.2566, 0.2977, 0.4844], ["O", 0.5683, 0.8713, 0.6232], ["Lu", 0.9669, 0.7521, 0.7072], ["Lu", 0.6547, 0.8901, 0.9103], ["O", 0.5629, 0.3454, 0.7987], ["O", 0.9079, 0.3269, 0.6501], ["O", 0.1283, 0.1258, 0.445], ["O", 0.7369, 0.4371, 0.955], ["Lu", 0.4062, 0.4609, 0.8271], ["O", 0.7517, 0.0244, 0.6511], ["O", 0.8015, 0.1885, 0.8942], ["Lu", 0.9292, 0.0679, 0.8594], ["O", 0.7408, 0.6498, 0.793], ["O", 0.2592, 0.5892, 0.8423], ["O", 0.4859, 0.5347, 0.8915], ["O", 0.031, 0.733, 0.8276], ["O", 0.3743, 0.2824, 0.8728], ["Zn", 0.8511, 0.9363, 0.6016], ["O", 0.5622, 0.1004, 0.5712], ["Lu", 0.9151, 0.1352, 0.658], ["O", 0.6178, 0.6363, 0.4428], ["O", 0.1927, 0.3696, 0.627], ["Zn", 0.4677, 0.7544, 0.7906], ["Lu", 0.733, 0.3877, 0.6245], ["Zn", 0.2253, 0.7538, 0.7374], ["Lu", 0.893, 0.4529, 0.5328], ["Lu", 0.1509, 0.9613, 0.5675], ["O", 0.5748, 0.8635, 0.7534], ["O", 0.0004, 0.7869, 0.9546], ["O", 0.299, 0.6521, 0.5961], ["O", 0.5762, 0.1139, 0.7177], ["O", 0.5449, 0.0722, 0.8007], ["O", 0.1235, 0.1367, 0.9885], ["O", 0.7301, 0.4047, 0.8639], ["O", 0.5223, 0.8016, 0.8528], ["Zn", 0.2565, 0.3122, 0.742], ["Lu", 0.1668, 0.3418, 0.5531], ["O", 0.7419, 0.1878, 0.481], ["O", 0.2534, 0.6905, 0.4855], ["O", 0.5375, 0.0024, 0.4857], ["O", 0.4538, 0.2598, 0.957], ["O", 0.8909, 0.1264, 0.7275], ["Zn", 0.7737, 0.2575, 0.9487], ["Lu", 0.7355, 0.4603, 0.7978], ["O", 0.2106, 0.1507, 0.5682], ["O", 0.4463, 0.4947, 0.4789], ["O", 0.9725, 0.0039, 0.4893], ["O", 0.1256, 0.6235, 0.9926], ["Lu", 0.1873, 0.8646, 0.8395], ["Lu", 0.3812, 0.6029, 0.5373], ["Lu", 0.0937, 0.5431, 0.807], ["O", 0.2496, 0.7625, 0.9013], ["O", 0.5372, 0.7131, 0.544], ["Lu", 0.4231, 0.0032, 0.7476], ["O", 0.3579, 0.9262, 0.5684], ["O", 0.5902, 0.2978, 0.6572], ["O", 0.807, 0.8881, 0.8546], ["O", 0.7697, 0.9544, 0.9589], ["Lu", 0.0798, 0.0778, 0.744], ["O", 0.289, 0.0003, 0.9542], ["O", 0.8748, 0.3673, 0.4449], ["Lu", 0.5698, 0.307, 0.7275], ["Zn", 0.4224, 0.3287, 0.506], ["Zn", 0.4674, 0.9759, 0.8441], ["O", 0.0152, 0.5454, 0.8859], ["Lu", 0.2313, 0.2015, 0.8335], ["O", 0.8109, 0.5526, 0.589], ["Lu", 0.8712, 0.1429, 0.5369], ["Zn", 0.4196, 0.7053, 0.8973], ["O", 0.931, 0.4143, 0.807], ["O", 0.0776, 0.5307, 0.5568], ["Lu", 0.3794, 0.8062, 0.6319], ["O", 0.7718, 0.2912, 0.5683], ["O", 0.0776, 0.3067, 0.7297], ["O", 0.0162, 0.6014, 0.6589], ["O", 0.4667, 0.5844, 0.7759]]}, "definitions": "The barrier for holes is the channel's valence edge less the insulator's, and that for electrons is the insulator's conduction edge less the channel's. By our own rule, the glass's valence edge passes over one filled level for every 20 anions, which in oxides usually puts it 0.2 to 0.7 eV under the highest, and with nitrogen can put it further. Its conduction edge passes over up to as many empty levels that are spread over fewer than ten atoms.", "run_times": ["r²SCAN and HSE06 on the channel's crystal in our DFT code (8 atoms): 26 s on 16 vCPUs (Intel Xeon).", "melt, quench and vibrations of the glass with PET-MAD, 6 runs (117 atoms): 1,003 to 3,613 s each on 4 vCPUs (AMD EPYC, Intel Xeon).", "r²SCAN relaxation of the glass in our DFT code, 6 runs (117 atoms): 285 to 1,067 s each on 16 vCPUs (AMD EPYC, Intel Xeon).", "levels of the glass in our DFT code, once with HSE06 and twice with dielectric-dependent PBE0, 6 runs (117 atoms): 685 to 1,386 s each on 16 vCPUs (AMD EPYC, Intel Xeon).", "melt and quench of the insulator on the channel with PET-MAD, 10 runs (230 atoms): 539 to 2,230 s each on 16 vCPUs (AMD EPYC, Intel Xeon).", "r²SCAN relaxation of the stack in our DFT code, 10 runs (230 atoms): 140 to 418 s each on 16 vCPUs (AMD EPYC, Intel Xeon)."]}